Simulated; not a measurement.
{"formula": "Cs2TcF6", "space_group": "P-3m1", "property": "infrared spectrum", "method": {"name": "r²SCAN, from the harmonic vibrations at Γ and the Born charges, with those charges from Berry phases, and with the electronic permittivity in HSE06", "program": "dft", "known_error": "In our tests of r²SCAN on 200 measured infrared and Raman lines of 41 crystals, half of the frequencies were within 1.6% and nine in ten within 7%, soft ones worst, but no intensity was compared with a measurement; none of those tests was on a magnet."}, "notes": ["In our tests HSE06's electronic permittivity was 5% below the measured one in MnO, and 7 to 25% below PBEsol+U's in four oxides.", "By symmetry, the optical modes are 3A1g + 4Eg, seen in Raman spectra alone; 3A2u + 4Eu, seen in infrared spectra alone; and A1u + A2g, seen in neither.", "Only a few kinds of bond are examined in naming a mode's motion, so it may also stretch others.", "The magnetic order has less symmetry than the atoms, and the modes are averaged over its domains, so any splitting that it causes is left out.", "The lines are at their harmonic, transverse frequencies. Stability away from Γ wasn't calculated. Intensities are areas, averaged over directions and for a mole of the formula as it's written. A relative one has the largest as 100, and is null where symmetry forbids the line. Brackets give the direction of the field that is absorbed. Only the main shares of the kinetic energy are given.", "The remaining notes are on the crystal's structure and ground state.", "r²SCAN can choose the wrong magnetic order, or give one to a crystal that really has none."], "caution": "The crystal's structure or ground state is in some doubt; see the notes after the results.", "values": {"infrared_active_lines": 7, "strongest_line_cm-1": 546, "its_intensity_km_per_mol": 1128, "total_intensity_km_per_mol": 1969, "highest_polar_longitudinal_frequency_cm-1": 611, "lines": [{"frequency_cm-1": 58, "symmetry": "A1g", "relative_intensity": null, "raman_active": true, "kinetic_energy": "Cs 100%"}, {"frequency_cm-1": 69, "symmetry": "Eg", "relative_intensity": null, "raman_active": true, "kinetic_energy": "Cs 80%, F 20%"}, {"frequency_cm-1": 70, "symmetry": "A2u (∥ c)", "relative_intensity": 5, "raman_active": false, "kinetic_energy": "Cs 44%, F 29%, Tc 26%", "motion": "shifts TcF₆ groups"}, {"frequency_cm-1": 85, "symmetry": "Eg", "relative_intensity": null, "raman_active": true, "kinetic_energy": "F 80%, Cs 20%", "motion": "turns TcF₆ groups"}, {"frequency_cm-1": 89, "symmetry": "Eu (⊥ c)", "relative_intensity": 13, "raman_active": false, "kinetic_energy": "Cs 44%, F 31%, Tc 25%", "motion": "shifts TcF₆ groups"}, {"frequency_cm-1": 95, "symmetry": "A2g", "relative_intensity": null, "raman_active": false, "kinetic_energy": "F 100%", "motion": "turns TcF₆ groups"}, {"frequency_cm-1": 195, "symmetry": "Eu (⊥ c)", "relative_intensity": 0, "raman_active": false, "kinetic_energy": "F 100%", "motion": "bends TcF₆ groups"}, {"frequency_cm-1": 217, "symmetry": "A1u", "relative_intensity": null, "raman_active": false, "kinetic_energy": "F 100%", "motion": "bends TcF₆ groups"}, {"frequency_cm-1": 224, "symmetry": "Eg", "relative_intensity": null, "raman_active": true, "kinetic_energy": "F 100%", "motion": "bends TcF₆ groups"}, {"frequency_cm-1": 227, "symmetry": "A1g", "relative_intensity": null, "raman_active": true, "kinetic_energy": "F 100%", "motion": "bends TcF₆ groups"}, {"frequency_cm-1": 233, "symmetry": "A2u (∥ c)", "relative_intensity": 3, "raman_active": false, "kinetic_energy": "F 76%, Tc 24%", "motion": "bends TcF₆ groups"}, {"frequency_cm-1": 263, "symmetry": "Eu (⊥ c)", "relative_intensity": 9, "raman_active": false, "kinetic_energy": "F 78%, Tc 22%", "motion": "bends TcF₆ groups"}, {"frequency_cm-1": 504, "symmetry": "Eg", "relative_intensity": null, "raman_active": true, "kinetic_energy": "F 100%", "motion": "stretches Tc–F antisymmetrically"}, {"frequency_cm-1": 537, "symmetry": "A2u (∥ c)", "relative_intensity": 44, "raman_active": false, "kinetic_energy": "F 71%, Tc 29%", "motion": "stretches Tc–F antisymmetrically"}, {"frequency_cm-1": 546, "symmetry": "Eu (⊥ c)", "relative_intensity": 100, "raman_active": false, "kinetic_energy": "F 67%, Tc 33%", "motion": "stretches Tc–F antisymmetrically"}, {"frequency_cm-1": 588, "symmetry": "A1g", "relative_intensity": null, "raman_active": true, "kinetic_energy": "F 100%", "motion": "stretches Tc–F symmetrically"}]}, "structure": {"cell": {"a": 6.264, "c": 4.984}, "sites": [["Cs", "2d", "1/3", "2/3", 0.2972], ["Tc", "1a", 0, 0, 0], ["F", "6i", 0.1496, 0.8504, 0.7842]], "relaxed_in": "r²SCAN", "starting_structure": "a measured one from the Crystallography Open Database"}, "ground_state": {"method": "r²SCAN", "program": "dft", "energy_above_hull_meV_per_atom": 0, "magnetic_order": "antiferromagnetic"}, "notes_on_the_results": {"notes": ["The Born charges, as means over directions and each element's atoms, are 1.40 for Cs, 3.84 for Tc and −1.11 for F. A line's dipole needn't follow from the mean Born charges, since their principal values run from −1.92 to −0.64 for F.", "The remaining notes are on the crystal's structure and ground state.", "An estimate puts this formula's other structure higher. It rests on a stored DFT result in the DFT code's r²SCAN.", "Without a U, the gap in r²SCAN of a compound with moments on an open d shell can be several times too narrow."]}, "run_times": {"this_property": ["r²SCAN finite-difference Γ-point phonons with their ground state (18 atoms, 45 k-points, spin-polarised): 2.3 min on 16 vCPUs (AMD EPYC).", "r²SCAN single point with Berry-phase polarisation, 17 runs (18 atoms, 5×5×5 k-mesh, spin-polarised): 13 to 42 s each on 16 vCPUs (AMD EPYC), summing to 8.7 min.", "HSE06 single point (18 atoms, 18 k-points, spin-polarised): 25 s on 16 vCPUs (AMD EPYC).", "HSE06 DFPT permittivity and Born charges with their ground state (18 atoms, 18 k-points, further k-points of its own for the field's response, spin-polarised): 2.6 min on 32 vCPUs (AMD EPYC).", "Together these used 4.4 vCPU-hours."]}}